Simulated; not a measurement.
{"formula": "C4H6ClN3O5", "space_group": "Pca2_1", "property": "effective masses", "method": {"name": "r²SCAN+rVV10 without spin–orbit coupling or phonons, as the bare bands' conductivity masses, averaged over each edge's carriers at 300 K", "program": "The DFT code and BoltzTraP2 26.3.1"}, "notes": ["A carrier's mass is the harmonic mean over directions.", "The distance to the next band is the least at one k-point, among the states within 0.1 eV of the edge.", "Values are capped at 50 mₑ. A heavier mass is only rough, and the interpolation's noise can make it far too light.", "Coordinates of k are in the reciprocal axes of the conventional cell.", "The remaining notes are on the crystal's structure and ground state.", "In a crystal of molecules, the gap in r²SCAN+rVV10 was typically 35 to 45% narrower than by G₀W₀ in our tests."], "structure": {"cell": {"a": 17.145, "b": 4.91, "c": 8.747}, "sites": [["C", "4a", 0.1338, 0.0702, 0], ["C", "4a", 0.2014, 0.1802, 0.0519], ["C", "4a", 0.2001, 0.7665, 0.8311], ["C", "4a", 0.2275, 0.0783, 0.4929], ["H", "4a", 0.0771, 0.1353, 0.0405], ["H", "4a", 0.0813, 0.797, 0.8537], ["H", "4a", 0.1086, 0.086, 0.4943], ["H", "4a", 0.155, 0.3258, 0.6109], ["H", "4a", 0.1819, 0.7982, 0.3378], ["H", "4a", 0.2017, 0.3411, 0.1355], ["O", "4a", 0.022, 0.3023, 0.3254], ["O", "4a", 0.0305, 0.2776, 0.7422], ["O", "4a", 0.0487, 0.7075, 0.4645], ["O", "4a", 0.1053, 0.6385, 0.2214], ["O", "4a", 0.2012, 0.5909, 0.732], ["N", "4a", 0.1335, 0.8702, 0.8934], ["N", "4a", 0.1586, 0.1692, 0.535], ["N", "4a", 0.2316, 0.8757, 0.3872], ["Cl", "4a", 0.0354, 0.5943, 0.3135]], "relaxed_in": "r²SCAN+rVV10", "starting_structure": "a measured one from the Crystallography Open Database"}, "values": {"electron_mass_mₑ": 7.4, "electron_masses_by_direction_mₑ": {"along c": 4.0, "along b": 6.5, "along a": "over 50"}, "electron_density_of_states_mass_mₑ": 7.8, "effective_density_of_conduction_states_at_300_K_per_cm3": 5.4e+20, "conduction_bottom_at": "Γ", "distance_to_the_next_conduction_band_eV": 0.0, "hole_mass_mₑ": 16, "hole_masses_by_direction_mₑ": {"along c": 5.8, "along b": "over 50", "along a": "over 50"}, "hole_density_of_states_mass_mₑ": 16, "effective_density_of_valence_states_at_300_K_per_cm3": 1.6e+21, "valence_top_at": "near k = (0, 0.13, 0)", "distance_to_the_next_valence_band_eV": 0.0}, "ground_state": {"method": "r²SCAN+rVV10", "program": "dft", "energy_above_hull_meV_per_atom": 527, "magnetic_order": "none"}, "notes_on_the_results": {"notes": ["Electrons, whose edge lies at Γ: 4.04 mₑ along c, 6.47 along b and 710 along a, with a harmonic mean of 7.43. Their density-of-states mass, with all bands and valleys, is 7.77 mₑ. Two bands meet at the edge, to within 5 meV.", "The valence band comes within 0.02 eV of its top at Γ too.", "Holes, whose edge lies at a point near k = (0, 0.13, 0): 5.82 mₑ along c, 120 along b and 220 along a, with a harmonic mean of 16.2. Their band comes within 0.02 eV of that edge at Γ, where the gap counts as direct. Their density-of-states mass, with all bands and valleys, is 16.2 mₑ. At the edge's own wavevector, the next band lies 0.01 eV lower. Among the states within 0.1 eV of the edge, that vertical distance falls to zero."], "on_the_method": {"known_error": "We have no test on crystals of molecules or on bands as narrow as its electrons' and holes', whose masses depend strongly on the functional, and whose real carriers often hop as small polarons."}}, "run_times": {"this_property": ["r²SCAN+rVV10 single point with band energies, 6 runs (76 atoms, 12 k-points): from 19 s (bands at 1 k-point) to 3.9 min (bands at 320 k-points) on 16 vCPUs, summing to 7.2 min.", "BoltzTraP2, band interpolation and Boltzmann transport (76 atoms, 8 bands, 184 irreducible k-points): 4 s on 4 vCPUs (Intel Xeon).", "Together these used 1.9 vCPU-hours."]}}